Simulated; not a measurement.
{"formula": "Mg8IrAu2", "space_group": "C2/m", "property": "electric field gradients and quadrupole couplings", "method": {"name": "r²SCAN", "program": "dft", "known_error": "These runs use's own PAW data, which differ from the ground state's."}, "notes": ["The gradients are for atoms at rest. Vzz is the tensor's principal value of largest size. A coupling is the size of eQVzz/h, for the isotope's tabulated quadrupole moment Q (Stone, IAEA, INDC(NDS)-0833, 2021). A site's number counts its element's sites in the structure's order.", "Spin–orbit coupling is left out, which can move the gradients at and beside Ir and Au. In our tests it moved some heavy elements' by next to nothing, and Bi's in Bi₂Se₃ by over half."], "caution": "Some of these results are doubtful; see the notes after them.", "structure": {"cell": {"a": 15.081, "b": 4.553, "c": 6.569, "beta": 112.65}, "sites": [["Mg", "4i", 0.1056, 0, 0.4304], ["Mg", "4i", 0.1622, 0, 0.9285], ["Mg", "4i", 0.3188, 0, 0.7502], ["Mg", "4i", 0.4778, 0, 0.2127], ["Ir", "2a", 0, 0, 0], ["Au", "4i", 0.3175, 0, 0.3243]], "relaxed_in": "r²SCAN", "starting_structure": "a calculated one from the Alexandria database"}, "values": {"sites": {"Mg1": {"Vzz_1e21_V_per_m2": 2.67, "asymmetry": 0.59, "isotope": "25Mg", "quadrupole_coupling_size_MHz": 12.8, "highest_NQR_line_MHz": 3.64}, "Mg2": {"Vzz_1e21_V_per_m2": -1.23, "asymmetry": 0.08, "isotope": "25Mg", "quadrupole_coupling_size_MHz": 5.92, "highest_NQR_line_MHz": 1.77}, "Mg3": {"Vzz_1e21_V_per_m2": -0.35, "asymmetry": 0.31, "isotope": "25Mg", "quadrupole_coupling_size_MHz": 1.69, "highest_NQR_line_MHz": 0.497}, "Mg4": {"Vzz_1e21_V_per_m2": -1.47, "asymmetry": 0.96, "isotope": "25Mg", "quadrupole_coupling_size_MHz": 7.09, "highest_NQR_line_MHz": 1.89}, "Ir": {"Vzz_1e21_V_per_m2": -7.41, "asymmetry": 0.33, "isotope": "191Ir", "quadrupole_coupling_size_MHz": 146, "highest_NQR_line_MHz": 74.4}, "Au": {"Vzz_1e21_V_per_m2": 12.7, "asymmetry": 0.55, "Vzz_axis": "towards a neighbouring Mg", "isotope": "197Au", "quadrupole_coupling_size_MHz": 168, "highest_NQR_line_MHz": 88.3}}}, "ground_state": {"method": "r²SCAN", "program": "dft", "energy_above_hull_meV_per_atom": 28, "magnetic_order": "none"}, "notes_on_the_results": {"notes": ["By Löwdin's projections in the DFT code, Au's d orbitals hold 9.83 electrons, and dxy + dx²−y² − (dxz + dyz)/2 − dz² is −0.01, with z along the axis of Vzz. These counts move charge from anions to cations, so they compare only between sites with like neighbours, and to about 0.03 electron. A positive imbalance makes Vzz more positive, but uneven p orbitals, which aren't counted, often outweigh it.", "The gradient at Au is less sure than the known error says. Those of linear gold(I) were 11 to 38% too small, and those of square-planar gold(III) up to 1.9 mm/s off, most of all where the measured one is near zero.", "The gradient at Ir is less sure than the known error says.", "At Mg1, Mg2, Mg3, Mg4 and Ir, a coarser mesh of k-points may change the gradient by up to a quarter, or by 0.04 × 10²¹ V/m² where it is small.", "Where the asymmetry is near 1, Vzz's sign and axis say little."]}, "run_times": {"this_property": ["r²SCAN single point with electric field gradients (11 atoms, 960 k-points): 93 s on 4 vCPUs (Intel Xeon).", "r²SCAN single point with electric field gradients on a coarser k-mesh as a check (11 atoms, 480 k-points): 32 s on 4 vCPUs (Intel Xeon).", "r²SCAN single point (11 atoms, 480 k-points): 14 s on 16 vCPUs (AMD EPYC).", "Together these used 12 vCPU-minutes."]}}